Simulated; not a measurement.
{"formula": "Zr2Ni2InSb", "space_group": "Pm", "property": "effective masses", "method": {"name": "r²SCAN without spin–orbit coupling or phonons, as the bare bands' conductivity masses, averaged over each edge's carriers at 300 K", "program": "The DFT code and BoltzTraP2 26.3.1", "known_error": "We have no test on the edges of a gap that may lie between d levels, whose masses depend strongly on the functional."}, "notes": ["A carrier's mass is the harmonic mean over directions.", "The distance to the next band is the least at one k-point, among the states within 0.1 eV of the edge.", "The remaining notes are on the crystal's structure and ground state.", "In an intermetallic compound, boride, carbide or silicide of a transition metal, the gap in r²SCAN can be too wide as well as too narrow."], "caution": "The crystal's structure or ground state is in some doubt; see the notes after the results.", "structure": {"cell": {"a": 10.586, "b": 4.327, "c": 10.586, "beta": 109.49}, "sites": [["Zr", "1a", 0, 0, 0], ["Zr", "1a", 0.2359, 0, 0.7529], ["Zr", "1a", 0.4903, 0, 0.4993], ["Zr", "1a", 0.7424, 0, 0.2448], ["Zr", "1b", 0.1195, 0.5, 0.3766], ["Zr", "1b", 0.3633, 0.5, 0.1222], ["Zr", "1b", 0.6144, 0.5, 0.8781], ["Zr", "1b", 0.8707, 0.5, 0.6198], ["Ni", "1a", 0.2496, 0, 0.5067], ["Ni", "1a", 0.4988, 0, 0.257], ["Ni", "1a", 0.7463, 0, 0.9983], ["Ni", "1a", 0.9857, 0, 0.7461], ["Ni", "1b", 0.1152, 0.5, 0.1258], ["Ni", "1b", 0.3673, 0.5, 0.872], ["Ni", "1b", 0.6157, 0.5, 0.6239], ["Ni", "1b", 0.8617, 0.5, 0.3655], ["In", "1a", 0.2433, 0, 0.2517], ["In", "1a", 0.49, 0, 0.0003], ["In", "1a", 0.9923, 0, 0.4958], ["In", "1b", 0.1145, 0.5, 0.8731], ["Sb", "1a", 0.744, 0, 0.7498], ["Sb", "1b", 0.366, 0.5, 0.6285], ["Sb", "1b", 0.6173, 0.5, 0.3726], ["Sb", "1b", 0.8713, 0.5, 0.1226]], "relaxed_in": "r²SCAN", "starting_structure": "a calculated one from the Open Quantum Materials Database"}, "values": {"electron_mass_mₑ": 0.68, "electron_masses_by_direction_mₑ": {"along b": 0.51, "along [10−1]": 0.54, "along [101]": 1.8}, "electron_density_of_states_mass_mₑ": 1.1, "effective_density_of_conduction_states_at_300_K_per_cm3": 3.1e+19, "conduction_bottom_at": "Γ", "distance_to_the_next_conduction_band_eV": 0.02, "hole_mass_mₑ": 1.3, "hole_masses_by_direction_mₑ": {"along b": 0.53, "at 18° from the normal to the ab plane": 3.0, "at 18° from a": 8.3}, "hole_density_of_states_mass_mₑ": 2.0, "effective_density_of_valence_states_at_300_K_per_cm3": 7.3e+19, "valence_top_at": "Γ", "distance_to_the_next_valence_band_eV": 0.07}, "ground_state": {"method": "r²SCAN", "program": "dft", "energy_above_hull_meV_per_atom": 18, "magnetic_order": "none"}, "notes_on_the_results": {"notes": ["The remaining notes are on the crystal's structure and ground state.", "The crystal lies 18 meV per atom above another structure of this formula, one from OQMD in space group I-42d.", "The ground state's band edges weren't searched for again with spin–orbit coupling, so its gap with that may be too wide."]}, "run_times": {"this_property": ["r²SCAN single point with band energies, 6 runs (24 atoms, 63 k-points): from 18 s (bands at 39 k-points) to 4.8 min (bands at 320 k-points) on 16 vCPUs, summing to 12 min.", "BoltzTraP2, band interpolation and Boltzmann transport (24 atoms, 9 bands, 601 irreducible k-points): 21 s on 4 vCPUs (AMD EPYC).", "Together these used 3.3 vCPU-hours."]}}